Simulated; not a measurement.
{"step": "Co(CH3N(CH3)CH2CHN(CH3)CH3)Cl2* → CoCl2* + CH3N(CH3)CH2CHN(CH3)CH3*", "face": "CoSi₂(111)", "about": "Part of a network of reactions for the thermal atomic layer deposition of CoSi2 on itself. The slab was cut from the crystal at rev-vdW-DF2's lattice (a = 5.349 Å), and is 10.7 Å thick, with its lowest 50% of atoms held and Si outermost. In rev-vdW-DF2 it had the lowest surface energy of 18 endings of 9 low-index faces that aren't polar, each in its smallest cell, at chemical potentials midway between those of the film's equilibria with its two neighbouring solids. In rev-vdW-DF2's tests of this slab with Cl, CO and an adatom, a finer k-mesh than the energies' moved an energy of adsorption by up to 0.02 eV (1.6%), a wider cell (where the site was the same) by 0.01 eV (1.2%), and more held layers by 0.09 eV (7.5%), where the percentages are of those energies' mean size.", "method": "Plane-wave PAW DFT in our DFT code. rev-vdW-DF2 made the structures and vibrations, from starts that learned potentials proposed, and r²SCAN+rVV10, optB88-vdW and RPBE are single points on those structures. optB88-vdW is close kin to rev-vdW-DF2, so their agreement shows little, and RPBE has no dispersion, so it binds large fragments too weakly. A star marks what is adsorbed. Each fragment is alone in its cell on a clean face, where a film that grows is crowded and rough. Energies are electronic, with no zero-point energy unless they say so. The slab is Co48Si96, with its lowest 72 atoms held, in a cell of 1.49 nm² by 30 Å, with a dipole correction. Its k-mesh is 2×2 shifted for structures and 3×3 shifted for energies, which are extrapolated from a Gaussian smearing of 0.2 eV. Each energy had a search for lower electronic states. rev-vdW-DF2's also tested for a magnet, and the other methods have spin only where it found one. Wavenumbers are with the slab held still, so by the reduced mass the stretch of a bond to one of its atoms is too low, by up to about half where that atom is much the lighter. Reactants and products are each at their lowest found, and apart, from runs that aren't among those timed here. For a metal complex that any cycle doses, a whole silane, H2, O2, O3 and N2O, that is only among the forms in which it lands from the gas. Atoms count as bonded within 1.22 times the sum of their covalent radii plus 0.1 Å, and hollows of different stacking aren't told apart.", "search": "The learned potential PET-MAD began 32 scans, and refined the lowest, which it also tried at 24 other places. Another learned potential climbed from 32 copies of the lowest tops. A second search began from a low pose of Co(CH3N(CH3)CH2CHN(CH3)CH3)Cl2* that DFT had relaxed. DFT tried 4 of the lowest paths, and a lower one may exist. Moves between sites and conformers are taken to be faster than the step. One calculator jumped between all these structures, which is the likely cause of any warning on its trajectory's energy.", "known_errors": ["Against 15 barriers of small molecules on Ru, Rh, Ir and NiAl, derived from measurements (three are those of functionals that match molecular beams, one of them RPBE), the mean absolute error was 0.41 eV (46% of the mean size) in rev-vdW-DF2, 0.50 (55%) in r²SCAN+rVV10, 0.35 (39%) in optB88-vdW and 0.16 (18%) in RPBE. On average rev-vdW-DF2 put the 7 from the gas 0.56 eV (77%) too low, the 5 splittings on the surface 0.29 eV (31%) too low and the 3 recombinations 0.28 eV (22%) too high. In rev-vdW-DF2, 29 differences between them of over 0.2 eV (0.87 on average) were 58% off, and 86% had the right sign. So rev-vdW-DF2 missed our pass mark (0.2 eV and 25%, with differences under 50% off and 85% right in sign). RPBE met it. Trends between faces are barely tested. No measured case had a halogen, a precursor or a large ligand, or was on Mo or a silicide.", "In all 26 whole reactions that were checked against tabulated enthalpies (of metal halides, carbonyls and RuO₄), all four methods put the way from the gaseous precursor to the film too far uphill, by a mean 1.6 to 1.9 eV a molecule (47% to 57% of the mean size). Their spread doesn't show this error, and how it's shared among the steps is unknown.", "A random 162 steps were searched again on PET-MAD alone, about three times as hard and from another seed. In rev-vdW-DF2 its top was over 0.1 eV lower (about 14% of a typical barrier) in 24, and that much higher in 11. Only 10 of the lower ones were converged saddles that lead to the products, and those were at most 0.5 eV lower.", "As a test of the program alone, VASP made r²SCAN+rVV10 single points on the same structures for 1099 steps of smaller fragments without spin. Its barriers differed from our DFT code's by a mean 0.004 eV (0.6% of their mean size), and by at most 0.03."], "outcome": "The top is a saddle that was converged on DFT's forces, with a negative curvature along its mode. DFT relaxations from its two sides gave the structures before and after it. Those could stop at 0.05 eV/Å, so either may be a shelf and no true minimum. The Co–N distance is already 2.33 Å in the minimum before this saddle, as such a bond is stretched in the reactant too.", "top_above_the_reactants_eV": {"rev-vdW-DF2": 0.18, "r²SCAN+rVV10": 0.34, "optB88-vdW": 0.18, "RPBE": -0.02, "range": "0.36 eV, 200% of their mean size (0.16 eV without RPBE)"}, "reaction_energy_eV": {"rev-vdW-DF2": -0.46, "r²SCAN+rVV10": -0.54, "optB88-vdW": -0.35, "RPBE": -0.46, "range": "0.19 eV, 42% of their mean size (0.19 eV without RPBE)", "signs": "agree"}, "rates": {"about": "By transition-state theory, at kT/h over the highest in free energy of the top and the two sides, with no tunnelling, diffusion or count of equivalent paths. Where two fragments meet, a constant is per site, and is to be multiplied by both coverages. The adsorbate's atoms vibrate harmonically on a rigid slab, with imaginary modes and those under 50 cm⁻¹ raised to that, which understates the entropy of what is loosely bound.", "°C": [200, 300, 400], "forward": {"rev-vdW-DF2_zero_point_change_to_the_top_eV": -0.06, "rev-vdW-DF2_prefactor_over_the_top_at_300_°C_per_s": "8.9e+13", "log10_rate_constant_per_s": {"rev-vdW-DF2": [12.6, 12.9, 13.1], "r²SCAN+rVV10": [10.9, 11.5, 11.9], "optB88-vdW": [12.6, 12.9, 13.1], "RPBE": [13.0, 13.1, 13.1], "range": [2.1, 1.6, 1.2], "range_without_RPBE": [1.7, 1.4, 1.2]}}, "backward": {"rev-vdW-DF2_zero_point_change_to_the_top_eV": -0.07, "rev-vdW-DF2_prefactor_over_the_top_at_300_°C_per_s": "1.4e+14", "log10_rate_constant_per_s": {"rev-vdW-DF2": [7.9, 9.1, 9.9], "r²SCAN+rVV10": [5.4, 7.0, 8.1], "optB88-vdW": [9.2, 10.1, 10.8], "RPBE": [8.4, 9.3, 10.0], "range": [3.8, 3.1, 2.7], "range_without_RPBE": [3.8, 3.1, 2.7]}}}, "in_rev-vdW-DF2": {"apart": {"Co(CH3N(CH3)CH2CHN(CH3)CH3)Cl2*": "Co to 3 Co and 4 Si; C to 1 Si; N to 1 Si; Cl to 1 Si (×2)", "CoCl2*": "Co to 3 Co and 4 Si; Cl to 1 Si (×2)", "CH3N(CH3)CH2CHN(CH3)CH3*": "N to 1 Si (×2); C to 1 Co"}, "along_the_path": {"before": {"eV_against_the_top_on_the_structures_mesh": -0.15, "parting_Co1–N6_Å": 2.33, "bonded": "Co to 3 Co and 4 Si; C to 1 Si; N to 1 Si; Cl to 1 Si (×2)"}, "top": {"eV_against_the_top_on_the_structures_mesh": 0.0, "parting_Co1–N6_Å": 3.53, "bonded": "Co to 3 Co and 4 Si; C to 1 Si; N to 1 Si; Cl to 1 Si (×2)"}, "after": {"eV_against_the_top_on_the_structures_mesh": -0.1, "parting_Co1–N6_Å": 3.89, "bonded": "Co to 3 Co and 4 Si; C to 1 Si; N to 1 Si; Cl to 1 Si (×2)"}}, "at_the_top": {"bonds_to_the_slab_Å": {"Co1–Si(s)": [2.32, 2.34, 2.35, 2.39], "Co1–Co(s)": [2.54, 2.55, 2.6], "C11–Si(s)": [2.12], "N16–Si(s)": [2.07], "Cl25–Si(s)": [2.27], "Cl26–Si(s)": [2.25]}, "own_bonds_Å": {"C2–N6": 1.44, "N6–C7": 1.45, "N6–C11": 1.42, "C11–C13": 1.53, "C13–N16": 1.5, "N16–C17": 1.49, "N16–C21": 1.49, "Co1–Cl25": 2.36, "Co1–Cl26": 2.4}, "bader_charge_e": -1.45, "bader_charges_e": {"Co1": 0.06, "C2": 0.36, "N6": -1.04, "C7": 0.35, "C11": 0.01, "C13": 0.27, "N16": -1.1, "C17": 0.27, "C21": 0.27, "Cl25": -0.63, "Cl26": -0.64}, "work_function_eV": {"clean": 5.15, "with_it": 3.96}, "d_band_centre_of_the_bonded_atoms_when_clean_eV": -1.25, "largest_move_of_a_slab_atom_Å": 0.35, "wavenumbers_cm-1": "105i 51 61 77 88 90 100 111 126 140 154 157 179 183 187 200 202 222 240 251 264 270 297 317 337 421 443 468 485 536 793 807 928 940 983 995 1035 1054 1072 1075 1088 1111 1135 1155 1199 1222 1285 1310 1341 1369 1384 1402 1406 1416 1419 1420 1425 1428 1437 1441 1444 1455 1460 2831 2852 2895 2918 2930 2933 2936 2968 2971 3009 3011 3029 3039 3041 3042", "structure_Å": "Co1 0.00 0.00 0.77; C2 -0.60 1.69 4.13; H3 -0.51 0.62 4.35; H4 -0.74 2.23 5.09; H5 0.35 2.01 3.69; N6 -1.69 1.92 3.20; C7 -2.96 1.27 3.45; H8 -3.68 1.96 3.94; H9 -2.81 0.40 4.09; H10 -3.41 0.93 2.51; C11 -1.65 2.91 2.19; H12 -2.68 3.26 2.02; C13 -0.71 4.08 2.51; H14 -0.58 4.14 3.60; H15 0.29 3.93 2.07; N16 -1.17 5.44 2.08; C17 -2.52 5.77 2.61; H18 -3.29 5.20 2.07; H19 -2.55 5.53 3.69; H20 -2.71 6.83 2.45; C21 -0.20 6.43 2.65; H22 -0.44 7.43 2.26; H23 -0.28 6.42 3.75; H24 0.82 6.16 2.34; Cl25 -1.09 -1.46 2.28; Cl26 1.86 0.24 2.26; Si(s) -0.02 0.01 -1.55; Co(s) -2.13 0.08 -0.62; Co(s) 1.07 -1.85 -0.72; Co(s) 1.00 1.87 -0.63; Si(s) -1.13 -1.93 0.07; Si(s) -1.17 2.04 0.32; Si(s) 2.24 0.00 0.06; Si(s) -1.13 5.68 0.02"}}, "notes": ["Whatever has over nine atoms other than H is in a wider cell than the rest. Each energy is taken against its own cell's clean slab."], "doubts": ["Some of these results are doubtful; see the notes after them."], "notes_on_the_results": {"doubts": ["Co(CH3N(CH3)CH2CHN(CH3)CH3)Cl2* is 0.41 eV higher in rev-vdW-DF2 in the lowest pose found with no bond past the usual limit."]}, "run_times": ["a search for a fragment's poses with the learned potential PET-MAD (170 atoms): 1,452 s on 16 vCPUs (AMD EPYC).", "a search for a step's saddles with the learned potential PET-MAD, 2 runs (170 atoms): 5,411 to 6,296 s each on 16 vCPUs (AMD EPYC).", "rev-vdW-DF2 search for a saddle and its ends in our DFT code, with the learned potential PET-MAD choosing the steps, 4 runs (170 atoms): 1,194 to 11,816 s each on 16 vCPUs (AMD EPYC, Intel Xeon).", "rev-vdW-DF2 relaxation of a slab in our DFT code (144 atoms): 66 s on 16 vCPUs (AMD EPYC).", "rev-vdW-DF2 single point on a slab in our DFT code, with a search for lower electronic states, 2 runs (144 atoms): 41 to 635 s each on 16 vCPUs (AMD EPYC).", "r²SCAN+rVV10 single point on a slab in our DFT code, with a search for lower electronic states, 2 runs (144 to 170 atoms): 256 to 795 s each on 16 vCPUs (AMD EPYC, Intel Xeon).", "optB88-vdW single point on a slab in our DFT code, with a search for lower electronic states, 2 runs (144 to 170 atoms): 76 to 101 s each on 16 vCPUs (AMD EPYC).", "RPBE single point on a slab in our DFT code, with a search for lower electronic states, 2 runs (144 to 170 atoms): 65 to 87 s each on 16 vCPUs (AMD EPYC).", "searches for saddles and their ends with a learned potential, and not DFT (170 atoms): 14 s on one shared H100.", "a run of our DFT code that needed more memory (170 atoms): 1,343 s on 16 vCPUs (Intel Xeon).", "rev-vdW-DF2 single point on a slab in our DFT code, with a search for lower electronic states (170 atoms): 458 s on 32 vCPUs (Intel Xeon).", "rev-vdW-DF2 force constants of an adsorbate by finite differences in our DFT code, 5 runs (170 atoms): 1,001 to 2,058 s each on 16 vCPUs (AMD EPYC, Intel Xeon)."]}